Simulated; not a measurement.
{"formula": "Ir3Si2", "space_group": "P-3m1", "property": "plasma frequency and Fermi velocity", "method": {"name": "r²SCAN", "program": "The DFT code and BoltzTraP2 26.3.1", "known_error": "In our tests on 28 metals, its plasma frequencies missed the measured ones by 13% in the median and were mostly too high, most of all in the magnets Fe and FeSn, at 1.7 and 2.6 times the measured."}, "notes": ["BoltzTraP2 interpolated the bands from 375 irreducible k-points. The sums over the Fermi surface are at 300 K, without spin–orbit coupling. The plasma frequency is Drude's, unscreened. All electrons are taken to have one mean free path λ, which isn't calculated. Correlations that make electrons heavier are left out."], "values": {"plasma_frequency_eV": 6.62, "rms_fermi_velocity_1e5_m_per_s": 11.0, "resistivity_times_mean_free_path_1e-16_ohm_m2": 12.8, "lowest_plasma_frequency_eV": 5.9, "highest_plasma_frequency_eV": 6.95, "resistivity_times_mean_free_path_along_best_axis_1e-16_ohm_m2": 11.7, "resistivity_times_mean_free_path_along_worst_axis_1e-16_ohm_m2": 15.8}, "structure": {"cell": {"a": 3.976, "c": 5.152}, "sites": [["Ir", "1a", 0, 0, 0], ["Ir", "2d", "1/3", "2/3", 0.3272], ["Si", "2d", "1/3", "2/3", 0.7952]], "relaxed_in": "r²SCAN", "starting_structure": "a calculated one from the Open Quantum Materials Database"}, "ground_state": {"method": "r²SCAN", "program": "dft", "energy_above_hull_meV_per_atom": 0, "magnetic_order": "none"}, "notes_on_the_results": {"notes": ["The plasma frequency is 6.95 eV in the ab plane and 5.90 along c, with a root mean square of 6.62.", "The resistivity times λ is 11.7 × 10⁻¹⁶ Ω m² in the ab plane and 15.8 along c, with a harmonic mean of 12.8."]}, "run_times": {"this_property": ["r²SCAN single point with band energies, 3 runs (5 atoms, 800 k-points): from 10 s (bands at 131 k-points) to 17 s (bands at 320 k-points) on 4 vCPUs, summing to 39 s.", "BoltzTraP2, band interpolation and Boltzmann transport, 2 runs (5 atoms, 3 bands): 7 s (131 irreducible k-points) and 7 s (375 irreducible k-points) on 4 vCPUs (AMD EPYC).", "Together these used 3.5 vCPU-minutes."]}}